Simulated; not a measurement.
{"material": "amorphous Ta₀.₉Ge₀.₁O₂.₄₅ on GaN", "family": "amorphous insulators on GaN and silicon carbide", "design": {"channel": "GaN", "host": "Ta", "guest": "Ge", "share": 0.1, "nitrogen": 0}, "what": "band alignment of amorphous Ta₀.₉Ge₀.₁O₂.₄₅ on GaN(0001)", "method": "The line-up is the mean of 10 stacks in r²SCAN, and the insulator's edges are the median of 6 vibrating cells in dielectric-dependent PBE0. All were quenched with the learned potential PET-MAD. The channel's edges are HSE06's, with spin–orbit coupling. The code is our DFT code, but for the channel's lattice and spin–orbit shift and the permittivity, which are VASP's. The interfaces are abrupt, with no interlayer. A stack has a gap if r²SCAN gives it over 0.3 eV at its one k-point. The others are averaged in, and the barriers are unsound if they are the majority. The optical permittivity is from r²SCAN in VASP.", "check_against_measurements": {"summary": "Barriers for holes were compared with 18 photoemission values from three groups, mostly of simple oxides on GaN. A change of insulator within one group's values was 0.63 eV off, against 1.03 eV for predicting no change, but among the metal oxides alone it was hardly better than predicting no change. Barriers for electrons failed the same check (1.6 eV off, no better than no change), and oxynitrides, the interface's own dipole and the other properties are unchecked.", "properties": {"barrier for holes": {"bar": "missed, with an error in a change of 0.63 eV, where 0.5 was allowed and predicting no change gives 1.03", "least_change_taken_as_resolved": "0.65 eV"}}, "failed": {"barrier for electrons": "an error in a change of 1.63 eV, against a bar of 0.50 and 1.60 for predicting no change"}}, "known_limit": "Against 12 measured cases on GaN and SiC, ten of this method's conduction edges were within about 0.8 eV, as often high as low. MgO's was about 3 eV too low, and that of an oxide of Al and Ti 1.5 eV too high. So a change in the barrier for electrons between insulators was no better than predicting none.", "caveats": ["By our own rule, a cell is partly crystallised if its cations' strongest Bragg peak is over half a perfect crystal's. Glassy ones have 0.15 to 0.4 of it, and some lie between.", "The hybrid's gaps of these glasses can miss those of real films by about 2 eV either way. Silica's is 9.9 eV against a measured 8.9 (Afanas'ev and Stesmans, 2000), and MgO's barriers on GaN are 2.3 eV for holes and 0.1 for electrons, against a measured 1.2 and 2.8 (Supardan and colleagues, 2019)."], "against_photoemission": "This very pair wasn't compared. In the check's Ta₂O₅ on GaN, the insulator's conduction edge over the channel's valence edge is 0.78 eV above one group's measured value, and the barrier for holes is 0.44 eV above one group's measured value. This design may miss by another amount.", "percent_of_stacks_with_a_gap": 100.0, "channel_gap_ev": 3.154, "values": {"electron_barrier_ev": 1.279, "hole_barrier_ev": 1.337, "insulator_gap_ev": 5.77, "density_g_cm3": 6.379, "optical_permittivity": 3.725}, "standard_errors_of_sampling": {"electron_barrier_ev": 0.085, "hole_barrier_ev": 0.093, "insulator_gap_ev": 0.145, "density_g_cm3": 0.161, "optical_permittivity": 0.116}, "partly_crystallised_but_counted_with_the_rest": {"stacks": "0 of 10", "cells_of_the_glass": "0 of 6"}, "definitions": "The barrier for holes is the channel's valence edge less the insulator's, and that for electrons is the insulator's conduction edge less the channel's. By our own rule, the glass's valence edge passes over one filled level for every 20 anions, which in oxides usually puts it 0.2 to 0.7 eV under the highest, and with nitrogen can put it further. Its conduction edge passes over up to as many empty levels that are spread over fewer than ten atoms.", "run_times": ["r²SCAN and HSE06 on the channel's crystal in our DFT code (4 atoms): 11 s on 16 vCPUs (Intel Xeon).", "melt, quench and vibrations of the glass with PET-MAD, 6 runs (100 atoms): 2,168 to 2,248 s each on 4 vCPUs (AMD EPYC).", "r²SCAN relaxation of the glass in our DFT code, 6 runs (100 atoms): 132 to 803 s each on 16 vCPUs (AMD EPYC, Intel Xeon).", "levels of the glass in our DFT code, once with HSE06 and twice with dielectric-dependent PBE0, 6 runs (100 atoms): 270 to 568 s each on 16 vCPUs (AMD EPYC, Intel Xeon).", "melt and quench of the insulator on the channel with PET-MAD, 10 runs (284 atoms): 1,130 to 1,879 s each on 16 vCPUs (AMD EPYC).", "r²SCAN relaxation of the stack in our DFT code, 10 runs (374 atoms): 393 to 1,088 s each on 16 vCPUs (AMD EPYC, Intel Xeon)."]}